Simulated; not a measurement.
{"material": "amorphous SiO₂/largely crystalline HfO₂ with an oxide layer of 50% Pr and 50% Zr", "family": "dipole layers between amorphous silica and largely crystalline hafnia", "design": {"dopant": "Zr", "codopant": "Pr", "share": 50}, "added_cations_1e14_per_cm2": {"Pr": 3.63, "Zr": 3.63}, "method": "Learned potentials made this structure. NEP89 quenched the two films, and PET-MAD relaxed them, and then, with every mass set to 25 u, melted the middle of the stack at 5000 K, held it at 3200 K for 4.5 ps, cooled it to 1400 K in 9 ps and then to 100 K, and relaxed it. r²SCAN in our DFT code at 500 eV (PAW, Γ point, dipole correction) then relaxed it for up to 12 steps, towards 0.12 eV/Å. Atoms tagged 0 stayed where the potentials put them, and those tagged 2 moved as one body. The undoped stacks' and crystalline oxides' values were calculated beforehand in our DFT code, with the same PAW files. A threshold shift is the vacuum step of a blank, which is the same stack with a layer of HfO₂, less this stack's. The learned potential is poor for open 4f shells, so it melted La in place of Pr, and only the DFT relaxation tells the two apart. There Pr is trivalent, with its 4f electrons held in the core, so their levels are left out of the gap.", "check_against_measurements": "This method missed its check: for six elements, differences between mean shifts were 0.32 V off, where 0.25 was allowed and predicting no change gives 0.44. That supports a large change's direction, and not its size. The other quantities are unchecked. No measured shift was compared for Pr. No measured shift was compared for Zr.", "limits": "There is no silicon channel, gate metal or fixed charge, and the layer was put at the interface by hand. The potentials have no explicit long-range electrostatics. PET-MAD's energies favour large dipoles more than r²SCAN's do, so it probably exaggerates differences between layers. The slab's free faces can set its gap. The melt's height is fixed by an assumed volume for each oxide, which the added thickness mostly repeats.", "note": "This is one small glass. Its step scatters from glass to glass by 0.6 to 1.2 V, depending on the layer, so only the mean of many is a prediction. A state's shares are as our DFT code divides it among the atoms, and another division would give other shares.", "caution": "Some of these results are doubtful; see the notes after them.", "zero_of_the_shifts": "The blank only adds HfO₂ to HfO₂, which should shift nothing, yet its vacuum step lies 0.26 ± 0.05 V from that of the stack with no layer, for an unknown cause. So the zero of these shifts is unsure by about that much, and those from the blank were mostly more negative than the measured ones.", "threshold_shift_of_all_cells_V": {"mean": -0.477, "standard_error": 0.066, "cells": 127, "mean_from_the_stack_with_no_layer": -0.214}, "r2SCAN": {"vacuum_step_hafnia_less_silica_eV": -0.344, "slab_gap_eV": 4.365, "highest_filled_state_shares": {"Si": 0.01, "O": 0.95, "Hf": 0.02, "Pr": 0.0, "Zr": 0.01}, "lowest_empty_state_shares": {"Si": 0.0, "O": 0.4, "Hf": 0.53, "Pr": 0.04, "Zr": 0.03}, "threshold_shift_V": -0.053, "largest_force_left_eV_per_angstrom": 0.095, "dopants": {"Pr": {"effective_coordination_number": 5.65, "oxygen_bond_angstrom": 2.437, "share_of_its_oxygens_on_Si": 0.25, "share_of_its_oxygens_on_Hf": 0.55}, "Zr": {"effective_coordination_number": 5.1, "oxygen_bond_angstrom": 2.066, "share_of_its_oxygens_on_Si": 0.47, "share_of_its_oxygens_on_Hf": 0.32}}, "Si_O_Si_bridges": 41, "oxygens_on_one_Si": 14, "O_O_bonds": 0}, "structure_from_the_learned_potentials": {"cell_angstrom": [10.5, 10.5, 30.0], "elements": "Si O O Si Si Si Si O O Si Si O Si O O O O O O Si O O Si O O O O Si O Si O Si O O O O O O Si O O O Si O Si O Si Si O Si O Si Si O O Si O O O O O O O Si O Si O O O O O O O O O O Hf O O O O O O Hf Hf O Hf Hf Hf Hf O Hf O O Hf Hf Hf O O O O O O Hf Hf O O O O O O O Hf O O Hf O O O O O Hf O Hf O O O O O O O Hf O Hf O Hf Hf O O O Hf O Hf Hf O O Pr O O Zr O O O Pr Pr Zr Pr Zr O O Zr O O O O O", "tags": "1110011111001010100011011001101010001010101110000111001010011011011101011112112112111111121112112111212211211121221112212111221212211211211122111111111111111111111111", "positions_angstrom": [[2.312, 9.76, 12.687], [6.685, 8.263, 16.305], [2.71, 6.352, 12.187], [3.596, 3.694, 6.455], [5.059, 10.08, 8.275], [7.208, 0.794, 12.796], [4.1, 5.861, 11.418], [7.594, 9.789, 13.306], [8.453, 1.366, 11.861], [1.15, 6.609, 11.721], [6.963, 6.134, 8.042], [6.933, 4.547, 8.333], [0.038, 9.152, 10.638], [4.485, 0.013, 5.065], [7.932, 6.673, 11.635], [4.47, 0.942, 7.579], [4.267, 2.844, 13.183], [0.477, 1.61, 7.722], [4.698, 9.013, 7.127], [1.615, 8.083, 6.914], [5.29, 5.608, 12.472], [10.074, 5.664, 9.19], [4.222, 6.594, 6.408], [9.777, 3.197, 10.386], [7.319, 3.931, 10.823], [10.227, 4.294, 7.064], [6.672, 10.283, 8.442], [4.667, 8.659, 10.857], [3.594, 9.001, 12.027], [5.058, 1.201, 6.062], [0.954, 7.644, 16.5], [3.952, 9.093, 5.664], [10.219, 10.312, 9.566], [4.401, 7.62, 5.127], [2.312, 8.982, 5.705], [0.42, 6.954, 6.842], [0.81, 5.087, 11.299], [8.428, 6.353, 7.34], [4.262, 3.26, 9.56], [5.656, 6.439, 7.15], [0.863, 7.721, 10.511], [4.059, 3.789, 8.003], [4.228, 1.69, 12.083], [3.634, 2.104, 10.606], [7.152, 3.277, 9.325], [4.502, 2.638, 5.611], [7.608, 0.792, 7.543], [0.862, 3.185, 7.539], [8.03, 2.126, 8.414], [7.527, 7.859, 10.638], [0.242, 7.029, 12.995], [0.261, 4.407, 9.966], [9.959, 5.845, 7.581], [2.048, 3.235, 6.439], [8.952, 8.736, 11.006], [10.395, 0.1, 7.976], [7.093, 7.258, 9.225], [1.39, 3.783, 8.966], [3.802, 5.15, 5.807], [4.352, 9.692, 9.656], [4.416, 7.127, 10.435], [8.996, 0.065, 7.114], [9.838, 0.069, 16.847], [3.602, 0.27, 16.545], [0.916, 9.347, 7.715], [9.568, 2.588, 11.898], [5.717, 2.562, 9.459], [6.274, 8.752, 11.166], [6.688, 1.162, 6.227], [3.98, 4.607, 10.421], [2.917, 7.122, 7.323], [7.919, 6.661, 14.073], [3.502, 0.256, 20.731], [0.886, 8.161, 20.419], [9.618, 8.943, 14.925], [6.738, 0.332, 24.935], [1.618, 2.098, 14.14], [7.924, 0.665, 18.433], [8.668, 6.108, 23.295], [7.277, 4.234, 20.256], [3.259, 0.334, 18.172], [9.932, 4.068, 22.554], [3.381, 3.335, 17.972], [10.047, 0.55, 18.783], [0.42, 7.259, 18.468], [0.556, 2.269, 12.433], [0.208, 3.957, 18.621], [5.064, 7.359, 20.391], [0.151, 2.431, 21.595], [5.265, 5.909, 23.805], [8.865, 7.244, 21.04], [5.605, 2.357, 21.907], [6.201, 6.472, 18.85], [3.578, 9.5, 23.763], [6.939, 10.287, 20.038], [10.335, 6.008, 22.001], [7.604, 7.687, 22.589], [4.01, 2.768, 20.644], [7.952, 2.422, 16.656], [5.687, 9.194, 18.875], [6.65, 4.91, 24.779], [1.152, 5.454, 17.738], [0.37, 7.609, 23.059], [5.498, 9.951, 23.745], [2.505, 9.274, 19.723], [6.529, 8.576, 21.122], [7.412, 2.775, 22.845], [6.014, 6.318, 21.957], [9.459, 2.423, 19.832], [3.477, 8.128, 21.392], [1.99, 2.572, 22.68], [1.047, 0.7, 20.459], [2.742, 0.643, 22.507], [6.063, 7.979, 23.915], [0.887, 2.091, 18.134], [8.109, 5.875, 19.61], [3.979, 5.485, 20.235], [6.383, 0.364, 22.128], [4.624, 4.195, 22.782], [0.98, 9.409, 18.27], [3.511, 6.64, 24.307], [3.01, 4.269, 21.634], [9.016, 7.16, 18.121], [0.804, 9.53, 15.916], [8.546, 9.366, 23.206], [9.89, 0.9, 22.65], [6.056, 3.846, 17.701], [8.902, 2.496, 24.884], [4.961, 1.03, 16.154], [1.838, 5.734, 22.272], [4.458, 1.386, 23.331], [7.507, 2.813, 18.709], [3.688, 9.173, 16.267], [8.18, 1.024, 23.766], [3.498, 7.79, 18.843], [10.204, 9.359, 21.906], [8.304, 4.151, 23.98], [8.766, 4.485, 18.172], [1.478, 3.503, 20.261], [6.314, 1.735, 20.054], [2.461, 7.767, 23.063], [1.456, 9.698, 22.811], [2.714, 1.97, 19.242], [4.546, 4.894, 18.351], [9.023, 9.965, 20.314], [10.344, 1.918, 14.925], [1.206, 5.748, 15.186], [5.69, 0.909, 12.095], [2.26, 0.786, 15.741], [8.752, 3.116, 14.991], [6.915, 4.356, 14.614], [1.809, 9.264, 14.107], [2.299, 3.748, 14.886], [7.668, 10.47, 16.014], [4.995, 3.211, 15.305], [8.892, 8.128, 13.305], [7.677, 6.085, 16.261], [7.226, 5.025, 12.602], [4.525, 6.062, 16.736], [8.923, 3.723, 12.908], [4.977, 8.033, 17.266], [9.663, 4.838, 15.552], [2.938, 0.797, 12.795], [10.265, 5.535, 19.974], [7.212, 1.658, 14.186], [0.923, 9.857, 11.798]]}, "structure_after_r2SCAN": {"cell_angstrom": [10.5, 10.5, 30.0], "elements": "Si O O Si Si Si Si O O Si Si O Si O O O O O O Si O O Si O O O O Si O Si O Si O O O O O O Si O O O Si O Si O Si Si O Si O Si Si O O Si O O O O O O O Si O Si O O O O O O O O O O Hf O O O O O O Hf Hf O Hf Hf Hf Hf O Hf O O Hf Hf Hf O O O O O O Hf Hf O O O O O O O Hf O O Hf O O O O O Hf O Hf O O O O O O O Hf O Hf O Hf Hf O O O Hf O Hf Hf O O Pr O O Zr O O O Pr Pr Zr Pr Zr O O Zr O O O O O", "tags": "1110011111001010100011011001101010001010101110000111001010011011011101011112112112111111121112112111212211211121221112212111221212211211211122111111111111111111111111", "positions_angstrom": [[2.318, 9.811, 12.66], [6.643, 8.33, 16.277], [2.683, 6.36, 12.17], [3.596, 3.694, 6.455], [5.059, 10.08, 8.275], [7.209, 0.801, 12.773], [4.068, 5.886, 11.391], [7.553, 9.785, 13.278], [8.44, 1.363, 11.815], [1.118, 6.608, 11.73], [6.963, 6.134, 8.042], [6.933, 4.547, 8.333], [0.024, 9.161, 10.642], [4.485, 0.013, 5.065], [7.93, 6.663, 11.627], [4.47, 0.942, 7.579], [4.309, 2.906, 13.143], [0.477, 1.61, 7.722], [4.698, 9.013, 7.127], [1.615, 8.083, 6.914], [5.263, 5.665, 12.442], [10.082, 5.675, 9.184], [4.222, 6.594, 6.408], [9.738, 3.215, 10.352], [7.277, 3.931, 10.825], [10.227, 4.294, 7.064], [6.672, 10.283, 8.442], [4.651, 8.665, 10.854], [3.602, 9.026, 12.039], [5.058, 1.201, 6.062], [0.981, 7.733, 16.459], [3.952, 9.093, 5.664], [10.191, 10.301, 9.554], [4.401, 7.62, 5.127], [2.312, 8.982, 5.705], [0.42, 6.954, 6.842], [0.783, 5.088, 11.298], [8.428, 6.353, 7.34], [4.262, 3.267, 9.561], [5.656, 6.439, 7.15], [0.829, 7.719, 10.527], [4.059, 3.789, 8.003], [4.243, 1.73, 12.08], [3.633, 2.119, 10.599], [7.145, 3.276, 9.326], [4.502, 2.638, 5.611], [7.608, 0.792, 7.543], [0.862, 3.185, 7.539], [8.03, 2.126, 8.414], [7.52, 7.849, 10.64], [0.222, 7.013, 13.02], [0.252, 4.408, 9.96], [9.959, 5.845, 7.581], [2.048, 3.235, 6.439], [8.939, 8.742, 11.018], [10.395, 0.1, 7.976], [7.083, 7.263, 9.219], [1.39, 3.783, 8.966], [3.802, 5.15, 5.807], [4.35, 9.704, 9.655], [4.358, 7.15, 10.4], [8.996, 0.065, 7.114], [9.79, 0.169, 16.762], [3.566, 0.391, 16.479], [0.916, 9.347, 7.715], [9.538, 2.598, 11.865], [5.711, 2.559, 9.442], [6.255, 8.724, 11.168], [6.688, 1.162, 6.227], [3.968, 4.623, 10.403], [2.917, 7.122, 7.323], [7.84, 6.677, 14.068], [3.448, 0.336, 20.661], [0.84, 8.257, 20.342], [9.585, 8.97, 14.895], [6.677, 0.439, 24.854], [1.595, 2.167, 14.088], [7.842, 0.71, 18.356], [8.607, 6.215, 23.213], [7.193, 4.354, 20.184], [3.184, 0.44, 18.096], [9.871, 4.175, 22.472], [3.37, 3.426, 17.877], [9.983, 0.645, 18.694], [0.375, 7.344, 18.405], [0.536, 2.276, 12.37], [0.116, 4.057, 18.55], [5.003, 7.458, 20.322], [0.091, 2.533, 21.518], [5.205, 6.015, 23.723], [8.818, 7.36, 20.97], [5.542, 2.469, 21.828], [6.142, 6.571, 18.76], [3.518, 9.607, 23.681], [6.86, 10.381, 19.956], [10.276, 6.113, 21.93], [7.544, 7.793, 22.507], [3.937, 2.862, 20.568], [7.986, 2.474, 16.657], [5.573, 9.284, 18.819], [6.589, 5.017, 24.697], [1.09, 5.521, 17.658], [0.309, 7.716, 22.977], [5.437, 10.058, 23.663], [2.463, 9.366, 19.636], [6.488, 8.668, 21.029], [7.351, 2.882, 22.764], [5.95, 6.428, 21.877], [9.386, 2.536, 19.739], [3.429, 8.224, 21.314], [1.929, 2.678, 22.598], [1.005, 0.845, 20.373], [2.681, 0.75, 22.426], [6.003, 8.086, 23.833], [0.824, 2.206, 18.055], [8.048, 5.988, 19.548], [3.926, 5.576, 20.168], [6.322, 0.471, 22.046], [4.563, 4.302, 22.7], [0.904, 9.511, 18.209], [3.451, 6.747, 24.225], [2.939, 4.365, 21.567], [8.978, 7.232, 18.031], [0.756, 9.605, 15.871], [8.486, 9.473, 23.124], [9.83, 1.007, 22.568], [6.037, 3.963, 17.597], [8.842, 2.602, 24.803], [4.892, 1.215, 16.108], [1.778, 5.841, 22.191], [4.398, 1.493, 23.25], [7.453, 2.895, 18.641], [3.717, 9.306, 16.177], [8.119, 1.131, 23.684], [3.422, 7.863, 18.752], [10.142, 9.458, 21.836], [8.243, 4.258, 23.898], [8.671, 4.604, 18.111], [1.416, 3.62, 20.174], [6.247, 1.838, 19.972], [2.401, 7.874, 22.981], [1.396, 9.805, 22.729], [2.642, 2.08, 19.16], [4.521, 4.983, 18.308], [8.967, 10.092, 20.253], [10.337, 2.02, 14.87], [1.087, 5.805, 15.164], [5.692, 0.926, 12.085], [2.21, 0.872, 15.678], [8.705, 3.157, 14.967], [6.843, 4.361, 14.594], [1.775, 9.343, 14.073], [2.295, 3.835, 14.818], [7.631, 10.506, 15.95], [4.804, 3.405, 15.325], [8.828, 8.126, 13.308], [7.538, 6.082, 16.269], [7.173, 5.029, 12.604], [4.507, 6.101, 16.651], [8.896, 3.73, 12.878], [4.925, 8.106, 17.192], [9.562, 4.908, 15.531], [2.946, 0.844, 12.777], [10.203, 5.64, 19.895], [7.277, 1.644, 14.168], [0.954, 9.895, 11.741]]}, "notes_on_the_results": {"known_limit": "Where our DFT code holds a lanthanide's 4f shell in the core, it uses pslibrary's PAW files with an added f projector. That projector was set by agreement with VASP, so a repeat in VASP isn't wholly independent. "}, "run_times": ["melt and quench of 2 cells with the learned potential PET-MAD, 64 runs (166 atoms): 2,256 to 5,454 s each on 4 vCPUs (AMD EPYC, Intel Xeon).", "r²SCAN relaxation in our DFT code, 128 runs (166 atoms): 138 to 1,035 s each on 16 vCPUs (AMD EPYC, Intel Xeon).", "HSE06 single point in our DFT code, 4 runs (166 atoms): 427 to 1,024 s each on 16 vCPUs (AMD EPYC, Intel Xeon)."]}